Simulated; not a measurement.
{"formula": "VMoFe2", "space_group": "P4/mmm", "property": "Bader charges", "method": {"name": "r²SCAN, with Bader's analysis of the density", "program": "our DFT code", "known_error": "In our tests on over 100 crystals, our DFT code's and VASP's mean charges of an element differed by 0.01 e in the median, and by about 0.3 e at most, in perchlorates, where our DFT code's match a calculation with all the electrons."}, "notes": ["A Bader charge is not an oxidation state: in a salt it's usually smaller, and in an alloy it also counts how the atoms share the space.", "Our own script averages the atoms' charges, and gives any maximum of the density on a bond between two like atoms of a non-metal or metalloid to those atoms.", "Electrons between the atoms, as in an electride, count as an atom's unless the density has a maximum there.", "The remaining notes are on the crystal's structure and ground state.", "r²SCAN puts the magnetic metals Cr, Fe and Co too low in energy beside many of their compounds, so one that has been made can seem unstable, most of all where that element is among its competing phases.", "r²SCAN can give a metal moments that are too large, or that the real one lacks, and can choose the wrong order."], "structure": {"cell": {"a": 2.97, "c": 5.996}, "sites": [["V", "1a", 0, 0, 0], ["Mo", "1b", 0, 0, 0.5], ["Fe", "2h", 0.5, 0.5, 0.236]], "relaxed_in": "r²SCAN", "starting_structure": "a calculated one from the Alexandria database"}, "values": {"mean_charges_e": {"V": 0.8, "Mo": 0.09, "Fe": -0.45}, "mean_basin_volumes_Å3": {"V": 10.6, "Mo": 15.8, "Fe": 13.3}}, "ground_state": {"method": "r²SCAN", "program": "our DFT code", "energy_above_hull_meV_per_atom": 186, "magnetic_order": "ferrimagnetic"}, "run_times": {"this_property": ["Our DFT code, r²SCAN single point with Bader charges (4 atoms, 3,872 k-points, spin-polarised): 2.6 min on 4 vCPUs (Intel Xeon)."]}}